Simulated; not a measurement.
{"formula": "V6PtGe", "space_group": "Pm-3", "property": "magnetic moments under pressure", "method": {"name": "r²SCAN, from cells of slightly less and more volume with the shape and atoms relaxed, at 0 K", "program": "dft", "known_error": "In our tests of r²SCAN on three strongly magnetic metals, the net moment's fall with pressure was within 12% of the measured one in two of them, but three times too small in YFe₂, and in 29 crystals whose d ln m/d ln V was 1 or more, another meta-GGA found no magnetic order in half, and typically differed by a factor of two in the rest."}, "notes": ["The values leave out spin–orbit coupling."], "caution": "Some of these results are doubtful; see the notes after them.", "structure": {"cell": {"a": 4.774}, "sites": [["V", "6f", 0.2498, 0, 0.5], ["Pt", "1a", 0, 0, 0], ["Ge", "1b", 0.5, 0.5, 0.5]], "relaxed_in": "r²SCAN", "starting_structure": "a calculated one, made by putting other elements into a structure from the Materials Project or the Crystallography Open Database and relaxing it with the learned potential PET-OMat"}, "values": {"log_moment_slope_with_log_volume": 19.0, "hydrostatic_bulk_modulus_GPa": 163}, "ground_state": {"method": "r²SCAN", "program": "dft", "energy_above_hull_meV_per_atom": 17, "magnetic_order": "antiferromagnetic", "kind_of_order_is_decided_in_this_method": false}, "notes_on_the_results": {"notes": ["With 2% less and more volume (steps of 0.02 in ln V), and the shape and atoms relaxed, in the same magnetic order, the pressure changes by +3.37 and −3.15 GPa, which is a bulk modulus of 163 GPa.", "The integral of the spin density's size, which is 0.49 μB per atom, changes by −46.97% when squeezed and by +29.21% when stretched, so d ln m/d ln V is 19.04.", "Its elastic constants didn't settle whether the structure is mechanically stable, and these results are for it with its symmetry kept.", "The remaining notes are on the crystal's structure and ground state.", "The magnetic order is undecided, since the lowest states are too close to rank with confidence. DFT often gives a metal weak moments that the real one lacks, so this one's may not be real.", "In its magnetic order, a distortion strains the crystal by up to 0.3% and shifts atoms by up to 0.01 Å, which is averaged out in the structure that is given."]}, "run_times": {"this_property": ["r²SCAN relaxation in a fixed cell, 6 runs (8 atoms, 864 k-points, spin-polarised): from 30 s to 2.3 min (both of those: 3 steps) on 16 vCPUs, summing to 8.8 min."]}}